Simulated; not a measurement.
{"formula": "ZrZn4", "space_group": "Imma", "property": "optical response and colour of a metal", "method": {"name": "r²SCAN", "program": "dft", "known_error": "In our tests on 21 metals, its reflectance near 633 nm missed the measured one by 4 percentage points in the median, but by 19 to 28 in copper, TiN and AuAl₂, and in an earlier test by 38 in VN."}, "notes": ["The spectrum is that of independent particles, without local fields or spin–orbit coupling. The free electrons' damping isn't calculated, but taken as 0.1 eV. The transitions between bands are smeared by 0.1 eV, and their lifetimes, which would smooth peaks and dips, are left out.", "A reflectance is a flat surface's at normal incidence, and the colour is that of its mirror reflection in daylight. They and ε are means over polarisations. The film is free-standing and has that mean ε, and the sunlight is AM1.5G. The sphere is far smaller than the wavelength, and a value for a range is a mean over photon energy.", "The lowest plasmon is taken as the first energy at which ε₁ rises through zero with an ε₂ under 2, or under 5 if that zero is sharp. The strongest peak of energy loss can lie far higher. Over 8 eV ε₁ often grazes zero, so the plasmon can be many eV wide, and another zero could have counted. Its energy hasn't been tested against measurement."], "structure": {"cell": {"a": 4.199, "b": 5.812, "c": 13.021}, "sites": [["Zr", "4e", 0, 0.25, 0.3902], ["Zn", "4a", 0, 0, 0], ["Zn", "4e", 0, 0.25, 0.6119], ["Zn", "8h", 0, 0.0075, 0.8009]], "relaxed_in": "r²SCAN", "starting_structure": "a calculated one from the Alexandria database"}, "values": {"unscreened_plasma_energy_of_free_electrons_eV": 3.94, "least_unscreened_plasma_energy_over_polarisations_eV": 3.7, "polarisation_of_plasmon_and_onset": "along b", "lowest_plasmon_eV": 14.35, "interband_onset_eV": null, "reflectance_percent": {"450 nm": 45, "550 nm": 55, "633 nm": 56, "650 nm": 56}, "permittivity_at_633_nm": {"ε1": -2.9, "ε2": 21}, "interband_ε2": {"0.5 eV": 56, "0.75 eV": 36, "1 eV": 33, "1.25 eV": 27, "1.5 eV": 28, "2 eV": 20, "3 eV": 13, "5 eV": 12}, "plasmonic_quality_−ε1/ε2_at_633_nm": 0.14, "colour_CIELAB": {"L*": 79, "a*": -2, "b*": 9, "C*": 9}, "sunlight_absorbed_by_an_opaque_piece_percent": 43, "daylight_through_a_10_nm_film_percent": 26, "width_of_hyperbolic_range_eV": 0.0, "absorption_of_a_small_sphere_in_water_um2_per_um3": {"400 to 700 nm": 16, "700 to 1350 nm": 5.2}, "mean_interband_ε2_from_800_to_2500_nm": 33}, "ground_state": {"method": "r²SCAN", "program": "dft", "energy_above_hull_meV_per_atom": 36, "magnetic_order": "none"}, "notes_on_the_results": {"notes": ["The free electrons' plasma energy is 3.94 eV (3.9 along a, 4.2 along b and 3.7 along c). The plasmon is given for light polarised along b, where the crystal conducts best. That polarisation's ε₁ first rises through zero at 0.90 eV, but with an ε₂ of 36 that is too damped to count as a plasmon. The lowest zero that is sharp, or has little loss, is the plasmon at 14.35 eV.", "Up to 8 eV, the mean ε₂ of the transitions between bands has a local peak of 18 at 4.4 eV. For light polarised along b, the ε₂ of the transitions between bands is already over 1 at 0.3 eV, the lowest energy that is looked at, so no onset is given. A clear window, in which it stays under 1 just above the plasmon, is looked for only where the plasmon lies under 5 eV.", "At 633 nm, by axis, ε is 1.9 + 17i along a, −9.7 + 29i along b and −0.81 + 18i along c. Depending on the polarisation, it reflects 49% along a, 66% along b and 52% along c, a contrast of 17 points.", "The absorption of a small sphere of it in water has no strong, clear peak between 0.5 and 5 eV, but rises to 41 μm² per μm³ by 5 eV. The sphere's plasmon needs ε₁ near −3.5 and a small ε₂.", "From 1.65 eV to 3.08 eV, ε₁ is negative for one polarisation and positive for another, and that is the widest of several such stretches. But to count as hyperbolic it has to be larger in size than ε₂ in both, and no such range is 0.05 eV wide. Within that stretch it comes nearest at 2.62 eV, where ε is 5.7 + 13i along a, −4.6 + 10i along b and −1.0 + 13i along c.", "The remaining notes are on the crystal's structure and ground state.", "The crystal lies 36 meV per atom above another structure of this formula, one built by analogy with a form of Zr₆Zn₂₃Ge, in space group Fm-3m."]}, "run_times": {"this_property": ["r²SCAN single point with independent-particle optics (10 atoms, 432 k-points, 121 bands, k·p interpolation between the k-points): 1.9 min on 4 vCPUs (Intel Xeon)."]}}